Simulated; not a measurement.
{"formula": "CsMn(CN)3", "space_group": "Fm-3m", "property": "magnetic ground state among collinear orders", "method": {"name": "r²SCAN", "program": "dft", "known_error": "On metals of V to Ni other than oxides and halides in our tests, it told rightly whether a magnet has a net moment or is an antiferromagnet in 82 of 96, made strong magnets' net moments 14% too large on average, and gave moments to 13 of 22 that have no magnetic order. Its competing phases and elements may have used one too. Put on one zero, their energies agreed within 0.13 meV per atom in nine of ten, but about one magnetic run in fifty ended in another state."}, "notes": ["The moments are spins alone, and a site's is that within a sphere whose radius is about 0.4 of its atom's shortest bond.", "A label such as Mn1 counts that element's sites, in the structure's order.", "Without a U, r²SCAN can turn an insulating salt or complex with moments into a metal.", "r²SCAN can give a metal moments that are too large, or that the real one lacks, and can choose the wrong order."], "caution": "Some of these results are doubtful; see the notes after them.", "structure": {"cell": {"a": 10.053}, "sites": [["Cs", "8c", 0.25, 0.25, 0.25], ["Mn", "4a", 0, 0, 0], ["Mn", "4b", 0.5, 0.5, 0.5], ["C", "24e", 0.1902, 0, 0], ["N", "24e", 0.3071, 0, 0]], "relaxed_in": "r²SCAN", "starting_structure": "a calculated one from the Materials Project"}, "values": {"magnetic_order": "ferromagnetic", "kind_of_order_is_decided_in_this_method": true, "net_moment_μB_per_formula_unit": 1.0, "magnetisation_T": 0.092, "site_moments_μB": {"Mn1": 0.58, "Mn2": 1.36}, "spin_polarisation_at_fermi_level_percent": -100, "whole_band_gap_of_the_insulating_spin_eV": 2.65, "list_of_orders_from_another_structure_or_filling": [{"order": "parallel spins", "energy_meV_per_magnetic_atom": 0}, {"order": "spins opposed in 1/3 of the Mn1–Mn2 pairs at 5.03 Å and 2/3 of the Mn2–Mn2 pairs at 7.11 Å", "energy_meV_per_magnetic_atom": 11.3}, {"order": "spins opposed in 2/3 of the Mn2–Mn2 pairs at 7.11 Å (3.0 μB on only half of the Mn)", "energy_meV_per_magnetic_atom": 327}]}, "ground_state": {"method": "r²SCAN", "program": "dft", "energy_above_hull_meV_per_atom": 95}, "notes_on_the_results": {"notes": ["By their coarse meshes of k-points, the list's energies can be several meV off.", "The runs in the list of orders had another structure, spin state or filling of the orbitals than the ground state, so their energies don't measure the coupling of its spins.", "The polarisation is averaged over about 0.1 eV, and is negative since it favours the minority spin.", "This is the lowest state found from 18 collinear starts. The list's distances and energies, per Mn, are from rougher runs with fewer k-points, on one structure close to the final one. With the two compared states relaxed and with the full k-points, the best other state lies 16.0 meV per Mn higher. The list leaves out further states, from +328 up.", "Parallel spins gain 31 meV per Mn on leaving the crystal's symmetry, under which the electrons share a degenerate level's orbitals equally. That comes from filling some of those orbitals rather than others, together with the distortion, and mostly from the filling if the atoms hardly move.", "It is a half-metal, with its gap in the majority spin."]}}